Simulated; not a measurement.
{"formula": "Pd2InSb", "space_group": "P2_1/c", "property": "Bader charges", "method": {"name": "r²SCAN, with Bader's analysis of the density", "program": "our DFT code", "known_error": "In our tests on over 100 crystals, our DFT code's and VASP's mean charges of an element differed by 0.01 e in the median, and by about 0.3 e at most, in perchlorates, where our DFT code's match a calculation with all the electrons."}, "notes": ["Sites are numbered by element in the order of the structure's list, and are given only where an element's atoms differ by 0.05 e or more.", "A Bader charge is not an oxidation state: in a salt it's usually smaller, and in an alloy it also counts how the atoms share the space.", "Our own script averages the atoms' charges, and gives any maximum of the density on a bond between two like atoms of a non-metal or metalloid to those atoms.", "Electrons between the atoms, as in an electride, count as an atom's unless the density has a maximum there.", "The values leave out spin–orbit coupling."], "values": {"mean_charges_e": {"Pd": -0.5, "In": 0.62, "Sb": 0.38}, "charges_of_unlike_sites_e": {"Pd1": -0.46, "Pd2": -0.54}, "mean_basin_volumes_Å3": {"Pd": 19.1, "In": 18.7, "Sb": 21.2}}, "structure": {"cell": {"a": 7.891, "b": 6.453, "c": 6.148, "beta": 90.16}, "sites": [["Pd", "4e", 0.1131, 0.1936, 0.4904], ["Pd", "4e", 0.3692, 0.6878, 0.0089], ["In", "4e", 0.3771, 0.1029, 0.1956], ["Sb", "4e", 0.1346, 0.5809, 0.3094]], "relaxed_in": "r²SCAN", "starting_structure": "a calculated one from the Alexandria database"}, "ground_state": {"method": "r²SCAN", "program": "our DFT code", "energy_above_hull_meV_per_atom": 6, "magnetic_order": "none"}, "run_times": {"this_property": ["Our DFT code, r²SCAN single point with Bader charges (16 atoms, 280 k-points): 33 s on 16 vCPUs (AMD EPYC)."]}}